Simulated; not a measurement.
{"formula": "EuO", "space_group": "Fm-3m", "property": "relaxed structure and ground state", "method": {"name": "PBE+D3", "program": "dft", "in_general": "The crystal is relaxed with density functional theory in a plane-wave PAW code, using PBE+D3, with spin. That is PBE, a GGA functional, with the D3(BJ) correction for dispersion forces. DFT starts from a learned potential's guess (PET-MAD or PET-OMat) where that lies near the starting structure, and from the starting structure too where the guess goes far. A few collinear magnetic orders are tried wherever a moment survives, and the relaxation keeps the starting symmetry unless such an order lowers it. All this is at 0 K, for perfectly ordered crystals, without zero-point energy, spin–orbit coupling or a Hubbard U.", "caveats": ["The ground state's runs didn't search the filling of the open d or f shell, so a state of lower energy, perhaps with a gap, may have been missed."]}, "caution": "Some of these results are doubtful; see the notes after them.", "values": {"volume_Å3_per_atom": 15.74, "density_g_per_cm3": 8.86, "formation_energy_eV_per_atom": -2.923, "band_gap_eV": 0.0, "magnetic_order": "ferromagnetic", "net_spin_moment_μB_per_formula_unit": 6.94, "largest_atomic_spin_moment_μB": 6.56}, "structure": {"cell": {"a": 5.012}, "sites": [["Eu", "4a", 0, 0, 0], ["O", "4b", 0.5, 0.5, 0.5]], "relaxed_in": "PBE+D3", "starting_structure": "a measured one from the Crystallography Open Database", "before_relaxation": {"space_group": "Fm-3m", "cell": {"a": 5.144}, "sites": [["Eu", "4a", 0, 0, 0], ["O", "4b", 0.5, 0.5, 0.5]]}}, "measured": ["Measured at an unlisted temperature: a = 5.144 Å (Wyckoff, Crystal Structures, volume 1, 1963; COD 9008633). The relaxed volume is 7.5% smaller."], "notes_on_the_results": {"notes": ["Relaxed EuO: space group Fm-3m, 2 atoms in the primitive cell, 15.74 Å³ per atom, 8.86 g/cm³", "Neighbours: Eu has 6 O at 2.51 Å [EuO₆ octahedron]. O has 6 Eu at 2.51 Å. The shortest Eu–Eu distance is 3.54 Å.", "Formation energy: −2.923 eV per atom, from bcc Eu (space group Im-3m, antiferromagnetic in PBE+D3) and O₂ molecules.", "Magnetism: ferromagnetic, with a net moment of 6.94 μB per formula unit (μ₀M = 2.570 T). The pairs that O bridges at over 140° are Eu–O–Eu at 5.01 Å (180°). The moments within atomic spheres, whose radii are about 0.4 of each atom's shortest bond and so grow with it, are Eu 6.56, O −0.08 μB.", "This is the lowest state found from five collinear starts. On the structure relaxed from parallel spins, rougher runs with fewer k-points give the states these energies in meV per Eu, by the share of Eu–Eu pairs that are opposed: parallel, 0; 1/3 at 3.54 Å and 1/3 at 5.01 Å, +14.6; 2/3 at 3.54 Å and none at 5.01 Å, +33; half at 3.54 Å and all at 5.01 Å, +45. With each relaxed and with the full k-points, the best other state of short period lies 33 meV per Eu higher. An order that turns over less often, as with two layers up and two down, or unevenly, as with one spin in four, lies closer to parallel spins, at +15.2 meV per Eu with the full k-points, but isn't counted as the best other state. The list leaves out further states, from +46 up.", "Band gap (PBE+D3): none, as the valence and conduction bands overlap, by at least 0.53 eV. The density of states at the Fermi level, averaged over about 0.1 eV, is 0.65 per eV per atom. Its spin polarisation is 83%, in favour of the majority spin. But PBE puts europium's filled 4f states too high, which often closes a gap, and makes what is said of the two spins unreliable. The electrons here nearly fill whole bands, so the real crystal may well be a semiconductor."], "on_the_method": {"caveats": ["The density of states at the Fermi level, averaged over about 0.1 eV, is 0.65 per eV per atom. Its spin polarisation is 83%, in favour of the majority spin. But PBE puts europium's filled 4f states too high, which often closes a gap, and makes what is said of the two spins unreliable."]}}, "run_times": {"this_calculation": ["PBE+D3 single point, 6 runs (spin-polarised): from 1 s (2 atoms, 7×7×7 k-mesh) to 5 s (8 atoms, 128 k-points, light settings) on 4 vCPUs (Intel Xeon), summing to 21 s.", "PBE+D3 single point (8 atoms, 2,048 k-points, spin-polarised): 24 s on 16 vCPUs (Intel Xeon).", "PBE+D3 relaxation, 5 runs (spin-polarised): from 17 s (2 atoms, 14×14×14 k-mesh, 5 steps) to 3.8 min (8 atoms, 288 k-points, 6 steps) on 4 vCPUs (Intel Xeon), summing to 5.5 min.", "PBE+D3 relaxation (4 atoms, 3,380 k-points, spin-polarised, 4 steps): 2.1 min on 16 vCPUs (Intel Xeon).", "PBE+D3 single point with band energies (2 atoms, 8,192 k-points, bands at 232 k-points, spin-polarised): 26 s on 4 vCPUs (Intel Xeon).", "s-dftd3, D3 dispersion energies at several volumes (2 atoms): 1 s on 4 vCPUs (AMD EPYC).", "Together these used 66 vCPU-minutes."]}}